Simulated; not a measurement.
{"step": "MoO(OH)N* + H* → MoON* + H2O*", "face": "β-Mo₂N(001)", "about": "Part of a network of reactions for the thermal atomic layer deposition of Mo2N on itself. The slab was cut from the crystal at rev-vdW-DF2's lattice (a = 4.244, c = 7.987 Å), and is 10.3 Å thick, with its lowest 67% of atoms held and Mo and N outermost. In rev-vdW-DF2 it had the lowest surface energy of 12 endings with the film's own formula, of 8 low-index faces that aren't polar, each in its smallest cell. In rev-vdW-DF2's tests of this slab with Cl, CO and an adatom, a finer k-mesh than the energies' moved an energy of adsorption by up to 0.03 eV (1.3%), a wider cell (where the site was the same) by 0.01 eV (0.4%), and more held layers by 0.01 eV (0.6%), where the percentages are of those energies' mean size. In rev-vdW-DF2 3.5% of the bulk crystal's phonon modes are imaginary, down to 125i cm⁻¹, so it may distort, though this slab didn't. By that functional's static energies this ending would take up more N wherever the film is stable, so a lone fragment here binds to a face that would probably be partly covered. Vibrations are taken on a rigid slab, so by the reduced mass the stretch of a bond to one of its N, other than H's, can be a quarter or more too low. The film is taken to be this form of the crystal, though it may grow in another, or be amorphous.", "method": "Plane-wave PAW DFT in our DFT code. rev-vdW-DF2 made the structures and vibrations, from starts that learned potentials proposed, and r²SCAN+rVV10, optB88-vdW and RPBE are single points on those structures. optB88-vdW is close kin to rev-vdW-DF2, so their agreement shows little, and RPBE has no dispersion, so it binds large fragments too weakly. A star marks what is adsorbed. Each fragment is alone in its cell on a clean face, where a film that grows is crowded and rough. Energies are electronic, with no zero-point energy unless they say so. The slab is Mo72N36, with its lowest 72 atoms held, in a cell of 1.08 nm² by 27.5 Å, with a dipole correction. Its k-mesh is 2×2 shifted for structures and 3×3 shifted for energies, which are extrapolated from a Gaussian smearing of 0.2 eV. Each energy had a search for lower electronic states. rev-vdW-DF2's also tested for a magnet, and the other methods have spin only where it found one. Wavenumbers are with the slab held still, so by the reduced mass the stretch of a bond to one of its atoms is too low, by up to about half where that atom is much the lighter. Reactants and products are each at their lowest found, and apart, from runs that aren't among those timed here. Atoms count as bonded within 1.22 times the sum of their covalent radii plus 0.1 Å, and hollows of different stacking aren't told apart.", "search": "The learned potential PET-MAD began 18 scans and 40 guesses with the bonds half made, and refined the lowest. Another learned potential climbed from 32 copies of the lowest tops. DFT tried 2 of the lowest paths, and a lower one may exist. Moves between sites and conformers are taken to be faster than the step. One calculator jumped between all these structures, which is the likely cause of any warning on its trajectory's energy.", "known_errors": ["Against 15 barriers of small molecules on Ru, Rh, Ir and NiAl, derived from measurements (three are those of functionals that match molecular beams, one of them RPBE), the mean absolute error was 0.41 eV (46% of the mean size) in rev-vdW-DF2, 0.50 (55%) in r²SCAN+rVV10, 0.35 (39%) in optB88-vdW and 0.16 (18%) in RPBE. On average rev-vdW-DF2 put the 7 from the gas 0.56 eV (77%) too low, the 5 splittings on the surface 0.29 eV (31%) too low and the 3 recombinations 0.28 eV (22%) too high. In rev-vdW-DF2, 29 differences between them of over 0.2 eV (0.87 on average) were 58% off, and 86% had the right sign. So rev-vdW-DF2 missed our pass mark (0.2 eV and 25%, with differences under 50% off and 85% right in sign). RPBE met it. Trends between faces are barely tested. No measured case had a halogen, a precursor or a large ligand, or was on Mo or a silicide.", "In all 26 whole reactions that were checked against tabulated enthalpies (of metal halides, carbonyls and RuO₄), all four methods put the way from the gaseous precursor to the film too far uphill, by a mean 1.6 to 1.9 eV a molecule (47% to 57% of the mean size). Their spread doesn't show this error, and how it's shared among the steps is unknown.", "A random 162 steps were searched again on PET-MAD alone, about three times as hard and from another seed. In rev-vdW-DF2 its top was over 0.1 eV lower (about 14% of a typical barrier) in 24, and that much higher in 11. Only 10 of the lower ones were converged saddles that lead to the products, and those were at most 0.5 eV lower.", "As a test of the program alone, VASP made r²SCAN+rVV10 single points on the same structures for 1099 steps of smaller fragments without spin. Its barriers differed from our DFT code's by a mean 0.004 eV (0.6% of their mean size), and by at most 0.03."], "outcome": "The top is a saddle that was converged on DFT's forces, with a negative curvature along its mode. DFT relaxations from its two sides gave the structures before and after it. Those could stop at 0.05 eV/Å, so either may be a shelf and no true minimum. It's the highest point of a path of several stages, not all of which DFT followed.", "top_above_the_reactants_eV": {"rev-vdW-DF2": 1.85, "r²SCAN+rVV10": 1.93, "optB88-vdW": 1.82, "RPBE": 1.72, "range": "0.21 eV, 11% of their mean size (0.11 eV without RPBE)"}, "reaction_energy_eV": {"rev-vdW-DF2": 1.36, "r²SCAN+rVV10": 1.4, "optB88-vdW": 1.34, "RPBE": 1.44, "range": "0.10 eV, 7% of their mean size (0.06 eV without RPBE)", "signs": "agree"}, "rates": {"about": "By transition-state theory, at kT/h over the highest in free energy of the top and the two sides, with no tunnelling, diffusion or count of equivalent paths. Where two fragments meet, a constant is per site, and is to be multiplied by both coverages. The adsorbate's atoms vibrate harmonically on a rigid slab, with imaginary modes and those under 50 cm⁻¹ raised to that, which understates the entropy of what is loosely bound.", "°C": [200, 300, 400], "forward": {"rev-vdW-DF2_zero_point_change_to_the_top_eV": 0.13, "rev-vdW-DF2_prefactor_over_the_top_at_300_°C_per_s": "3.1e+13", "log10_rate_constant_per_s": {"rev-vdW-DF2": [-7.7, -3.9, -1.3], "r²SCAN+rVV10": [-8.5, -4.6, -1.9], "optB88-vdW": [-7.3, -3.7, -1.1], "RPBE": [-6.3, -2.8, -0.4], "range": [2.2, 1.8, 1.5], "range_without_RPBE": [1.2, 0.9, 0.8]}}, "backward": {"rev-vdW-DF2_zero_point_change_to_the_top_eV": -0.05, "rev-vdW-DF2_prefactor_over_the_top_at_300_°C_per_s": "9.9e+12", "log10_rate_constant_per_s": {"rev-vdW-DF2": [8.3, 9.1, 9.7], "r²SCAN+rVV10": [7.9, 8.8, 9.5], "optB88-vdW": [8.3, 9.2, 9.8], "RPBE": [10.5, 11.0, 11.3], "range": [2.6, 2.2, 1.8], "range_without_RPBE": [0.4, 0.4, 0.3]}}}, "in_rev-vdW-DF2": {"apart": {"MoO(OH)N*": "Mo to 4 Mo; N to 2 Mo; O to 1 Mo", "H*": "H to 4 Mo", "MoON*": "Mo to 4 Mo; N to 2 Mo; O to 1 Mo", "H2O*": "O to 1 Mo"}, "along_the_path": {"before": {"eV_against_the_top_on_the_structures_mesh": -0.7, "parting_Mo1–O3_Å": 2.22, "forming_O3–H6_Å": 0.98, "bonded": "Mo to 4 Mo; N to 2 Mo; O to 1 Mo"}, "top": {"eV_against_the_top_on_the_structures_mesh": 0.0, "parting_Mo1–O3_Å": 3.3, "forming_O3–H6_Å": 0.98, "bonded": "Mo to 4 Mo; N to 2 Mo; O to 1 Mo"}, "after": {"eV_against_the_top_on_the_structures_mesh": -0.66, "parting_Mo1–O3_Å": 4.17, "forming_O3–H6_Å": 0.98, "bonded": "Mo to 4 Mo; N to 2 Mo; O to 1 Mo (×2)"}}, "at_the_top": {"bonds_to_the_slab_Å": {"Mo1–Mo(s)": [2.52, 2.71, 3.05, 3.36], "N2–Mo(s)": [2.07, 2.11], "O5–Mo(s)": [2.03]}, "own_bonds_Å": {"Mo1–N2": 1.82, "O3–H4": 0.99, "Mo1–O5": 1.84, "O3–H6": 0.98}, "bader_charge_e": -1.07, "bader_charges_e": {"Mo1": 1.18, "N2": -1.17, "O3": -1.12, "H4": 0.49, "O5": -0.98, "H6": 0.54}, "work_function_eV": {"clean": 4.15, "with_it": 4.55}, "d_band_centre_of_the_bonded_atoms_when_clean_eV": -0.3, "largest_move_of_a_slab_atom_Å": 0.24, "wavenumbers_cm-1": "185i 64 89 114 130 168 205 234 321 356 408 439 463 689 759 1535 3273 3651", "structure_Å": "Mo1 0.00 0.00 1.75; N2 -1.75 -0.24 1.29; O3 0.68 3.04 2.82; H4 1.04 2.54 2.05; O5 0.99 -1.55 1.83; H6 -0.24 3.25 2.54; Mo(s) -2.17 -1.62 -0.25; Mo(s) 0.85 1.21 -0.29; Mo(s) -2.04 1.17 -0.19; Mo(s) 0.77 -1.75 -0.17"}}, "run_times": ["a search for a fragment's poses with the learned potential PET-MAD (113 atoms): 1,466 s on 16 vCPUs (Intel Xeon).", "a search for a step's saddles with the learned potential PET-MAD (114 atoms): 2,555 s on 16 vCPUs (Intel Xeon).", "rev-vdW-DF2 search for a saddle and its ends in our DFT code, with the learned potential PET-MAD choosing the steps (114 atoms): 11,427 s on 16 vCPUs (Intel Xeon).", "rev-vdW-DF2 relaxation of a slab in our DFT code (108 atoms): 56 s on 16 vCPUs (AMD EPYC).", "rev-vdW-DF2 single point on a slab in our DFT code, with a search for lower electronic states, 3 runs (108 to 114 atoms): 31 to 1,514 s each on 16 vCPUs (AMD EPYC, Intel Xeon).", "r²SCAN+rVV10 single point on a slab in our DFT code, with a search for lower electronic states, 2 runs (108 to 114 atoms): 227 to 356 s each on 16 vCPUs (AMD EPYC, Intel Xeon).", "optB88-vdW single point on a slab in our DFT code, with a search for lower electronic states, 2 runs (108 to 114 atoms): 95 to 99 s each on 16 vCPUs (AMD EPYC, Intel Xeon).", "RPBE single point on a slab in our DFT code, with a search for lower electronic states, 2 runs (108 to 114 atoms): 122 to 187 s each on 16 vCPUs (Intel Xeon).", "searches for saddles and their ends with a learned potential, and not DFT (114 atoms): 43 s on one shared H100.", "rev-vdW-DF2 force constants of an adsorbate by finite differences in our DFT code (114 atoms): 883 s on 16 vCPUs (AMD EPYC)."]}